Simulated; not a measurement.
{"formula": "GdCuO3", "space_group": "R-3c", "property": "a calculation that gave no result", "of": {"calculation": "magnetocrystalline anisotropy", "settings": {"functional": "r2SCAN", "self-consistent": true}}, "method": {"name": "magnetocrystalline anisotropy, for the crystal as relaxed in r²SCAN", "program": "dft"}, "notes": ["The remaining notes are on the crystal's structure and ground state.", "r²SCAN can choose the wrong magnetic order, or give one to a crystal that really has none."], "caution": "The crystal's structure or ground state is in some doubt; see the notes after the results.", "structure": {"cell": {"a": 5.44, "c": 12.682}, "sites": [["Gd", "6a", 0, 0, 0.25], ["Cu", "6b", 0, 0, 0], ["O", "18e", 0.4195, 0, 0.25]], "relaxed_in": "r²SCAN", "starting_structure": "a calculated one from the Alexandria database"}, "ground_state": {"method": "r²SCAN", "program": "dft", "energy_above_hull_meV_per_atom": 44, "magnetic_order": "antiferromagnetic"}, "notes_on_the_results": {"notes": ["The anisotropy is not settled, since the spins' response to spin–orbit coupling comes out unstable. An unstable response may be the method's fault, or the calculated collinear order may be no minimum.", "The remaining notes are on the crystal's structure and ground state.", "Another structure of this formula, one built by analogy in space group Pnma, lies 16 meV per atom below the crystal.", "Without a U, the gap in r²SCAN of a compound with moments on an open d shell can be several times too narrow."]}, "run_times": {"this_calculation": ["r²SCAN single point with force-theorem magnetic anisotropy, stopped by an error, 3 runs (10 atoms, 5×5×5 k-mesh, spin-polarised): 23 to 36 s each on 16 vCPUs (AMD EPYC), summing to 86 s."]}}